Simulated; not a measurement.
{"series": "On chlorides, heavier halides and chlorinated surfaces, a metal atom takes as many OiPr as its valence", "what_changes": "the surface", "about": "These values are gathered from the members' own records, and the series may have further members that aren't given here. A pair of members is compared in the methods that have both. The methods disagree on it if two put it in opposite orders, each by more than any stated margin, and it's otherwise too close to tell if one is within that margin. Signs are counted likewise. A percentage is null where the mean size is within the margin. Agreement between methods doesn't show that they're right.", "quantities": [{"quantity": "the energy to take up the last ligand from its acid, in eV"}, {"quantity": "the energy for the atom to leave with its ligands, in eV"}, {"quantity": "the energy of the whole removal from this site, in eV"}, {"quantity": "the energy of the whole removal from the bulk crystal, in eV", "methods_and_checks": ["A model of a step in thermal atomic layer etching. Materials and reagents are varied systematically, so this pair needn't be a known or workable etch. Each value is the energy of its equation's right side less the left, so a large positive one is a very unfavourable step. What isn't in square brackets is a gas. Each gas is the one written molecule, though some would condense or form dimers, as those of Al and Ga do strongly. Plane-wave PAW DFT, with no zero-point terms. Learned potentials proposed the structures, r²SCAN+rVV10 converged them, and any other method is a single point on those. RPBE has no dispersion term, so can put a state that dispersion binds, as it does a large adsorbed molecule, far too high. This sort missed our check against the temperatures at which chlorosilanes and TiCl₄ begin to etch fluoride powders, which tests only an order. Over 17 cases, the energy of an atom's whole removal from one flat face in r²SCAN+rVV10 put 28 of 38 like pairs (74%) in the measured order, where the mark was 75% and chance gives 50%. Those cases rest on seven slabs, and no other ligand or sort of surface was tested. With two or more ligands on the atom, one search alone can miss a far lower form. "], "members": [{"member": "CuCl(110)", "note": "[Cu's share of the crystal] + iPrOH → Cu(OiPr) + HCl. It doesn't depend on the face. Its own record lists a doubt.", "r²SCAN+rVV10": 3.91, "HSE06-D3(BJ)": 3.99, "rev-vdW-DF2": 3.36, "RPBE": 2.58, "ωB97M-V": 3.77}, {"member": "CuCl₂(001)", "note": "[Cu's share of the crystal] + 2 iPrOH → Cu(OiPr)₂ + 2 HCl. It doesn't depend on the face.", "r²SCAN+rVV10": 3.26, "HSE06-D3(BJ)": 3.6, "rev-vdW-DF2": 2.71, "RPBE": 1.91}, {"member": "LaCl₃(10-10)", "note": "[La's share of the crystal] + 3 iPrOH → La(OiPr)₃ + 3 HCl. It doesn't depend on the face.", "r²SCAN+rVV10": 5.28, "HSE06-D3(BJ)": 5.47, "rev-vdW-DF2": 4.67, "RPBE": 3.31, "ωB97M-V": 5.57}, {"member": "MgCl₂(10-14)", "note": "[Mg's share of the crystal] + 2 iPrOH → Mg(OiPr)₂ + 2 HCl. It doesn't depend on the face.", "r²SCAN+rVV10": 4.45, "HSE06-D3(BJ)": 4.57, "rev-vdW-DF2": 4.02, "RPBE": 3.31, "ωB97M-V": 4.44}, {"member": "MnCl₂(10-14)", "note": "[Mn's share of the crystal] + 2 iPrOH → Mn(OiPr)₂ + 2 HCl. It doesn't depend on the face.", "r²SCAN+rVV10": 3.99, "HSE06-D3(BJ)": 4.25, "rev-vdW-DF2": 3.37, "RPBE": 2.57, "ωB97M-V": 4.32}, {"member": "NiCl₂(10-14)", "note": "[Ni's share of the crystal] + 2 iPrOH → Ni(OiPr)₂ + 2 HCl. It doesn't depend on the face.", "r²SCAN+rVV10": 3.94, "HSE06-D3(BJ)": 4.05, "rev-vdW-DF2": 3.08, "RPBE": 2.16, "ωB97M-V": 4.13}], "agreement": {"margin": 0.03, "all methods but RPBE": {"on_each_member's_sign": {"agree": 6, "disagree": 0}, "on_each_pair's_order": {"agree": 13, "disagree": 1, "too_close_to_tell": 1}}, "all methods": {"on_each_member's_sign": {"agree": 6, "disagree": 0}, "on_each_pair's_order": {"agree": 12, "disagree": 1, "too_close_to_tell": 2}}, "HSE06-D3(BJ) against r²SCAN+rVV10": {"on_each_member's_sign": {"agree": 6, "disagree": 0}, "on_each_pair's_order": {"agree": 14, "disagree": 0, "too_close_to_tell": 1}, "mean_difference": 0.183, "mean_absolute_difference_as_percent_of_the_mean_size": 4.4, "mean_absolute_difference_in_changes_between_members_as_percent_of_their_mean_size": 15.5}, "rev-vdW-DF2 against r²SCAN+rVV10": {"on_each_member's_sign": {"agree": 6, "disagree": 0}, "on_each_pair's_order": {"agree": 13, "disagree": 0, "too_close_to_tell": 2}, "mean_difference": -0.603, "mean_absolute_difference_as_percent_of_the_mean_size": 14.6, "mean_absolute_difference_in_changes_between_members_as_percent_of_their_mean_size": 20.6}, "ωB97M-V against r²SCAN+rVV10": {"on_each_member's_sign": {"agree": 5, "disagree": 0}, "on_each_pair's_order": {"agree": 9, "disagree": 0, "too_close_to_tell": 1}, "mean_difference": 0.132, "mean_absolute_difference_as_percent_of_the_mean_size": 4.5, "mean_absolute_difference_in_changes_between_members_as_percent_of_their_mean_size": 38.2}, "RPBE against r²SCAN+rVV10": {"on_each_member's_sign": {"agree": 6, "disagree": 0}, "on_each_pair's_order": {"agree": 12, "disagree": 0, "too_close_to_tell": 3}, "mean_difference": -1.5, "mean_absolute_difference_as_percent_of_the_mean_size": 36.2, "mean_absolute_difference_in_changes_between_members_as_percent_of_their_mean_size": 47.3}}}]}